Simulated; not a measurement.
{"formula": "YMn9Si2", "space_group": "I4_1/amd", "property": "electric field gradients and quadrupole couplings", "method": {"name": "r²SCAN", "program": "dft", "known_error": "In our tests on 74 crystals, none a known magnet or with a U, 83 quadrupole couplings lay typically 10% from the measured ones, but small ones can be far off, and in four salts with nearly degenerate d orbitals Fe's Mössbauer splittings were mostly 1.6 to 3 times too large."}, "notes": ["The gradients are for atoms at rest. Vzz is the tensor's principal value of largest size. A coupling is the size of eQVzz/h, for the isotope's tabulated quadrupole moment Q (Stone, IAEA, INDC(NDS)-0833, 2021). A site's number counts its element's sites in the structure's order.", "The remaining notes are on the crystal's structure and ground state.", "r²SCAN can give a metal moments that are too large, or that the real one lacks, and can choose the wrong order.", "r²SCAN's large moments on Mn made several metals' volumes over 5% too large in our tests."], "caution": "Some of these results are doubtful; see the notes after them.", "values": {"sites": {"Y": {"Vzz_1e21_V_per_m2": 0.76, "asymmetry": 0.1}, "Mn1": {"Vzz_1e21_V_per_m2": 2.79, "asymmetry": 0.49, "Vzz_axis": "along c", "isotope": "55Mn", "quadrupole_coupling_size_MHz": 22.3, "highest_NQR_line_MHz": 6.4}, "Mn2": {"Vzz_1e21_V_per_m2": 2.04, "asymmetry": 0.53, "isotope": "55Mn", "quadrupole_coupling_size_MHz": 16.3, "highest_NQR_line_MHz": 4.66}, "Si": {"Vzz_1e21_V_per_m2": 3.2, "asymmetry": 0.21}}}, "structure": {"origin_choice": 2, "cell": {"a": 10.456, "c": 6.579}, "sites": [["Y", "4a", 0, 0.75, 0.125], ["Mn", "4b", 0, 0.25, 0.375], ["Mn", "32i", 0.122, 0.0458, 0.1804], ["Si", "8d", 0, 0, 0.5]], "relaxed_in": "r²SCAN", "starting_structure": "a guess, made by putting other elements into a known structure and scaling its cell"}, "ground_state": {"method": "r²SCAN", "program": "dft", "energy_above_hull_meV_per_atom": 40, "magnetic_order": "ferrimagnetic", "kind_of_order_is_decided_in_this_method": false}, "notes_on_the_results": {"notes": ["By Löwdin's projections, Mn1's d orbitals hold 5.62 electrons, and dxy + dx²−y² − (dxz + dyz)/2 − dz² is +0.03, with z along the axis of Vzz; Mn2's d orbitals hold 5.69 electrons, and dxy + dx²−y² − (dxz + dyz)/2 − dz² is +0.07, with z along the axis of Vzz. These counts move charge from anions to cations, so they compare only between sites with like neighbours, and to about 0.03 electron. A positive imbalance makes Vzz more positive, but uneven p orbitals, which aren't counted, often outweigh it.", "At Y and Si, a coarser mesh of k-points may change the gradient by up to a quarter, or by 0.04 × 10²¹ V/m² where it is small.", "The gradients are those of the magnetic state, whose order, uneven filling of the orbitals or slight distortion can give a site a gradient or an asymmetry that the structure's symmetry forbids. Where it makes a site's atoms differ, the largest is given. Vzz runs from −1.87 to +2.04 at Mn2. An NQR line leaves out the hyperfine field of that order, which would split it.", "The remaining notes are on the crystal's structure and ground state.", "The magnetic order is undecided, since the lowest states are too close to rank with confidence.", "In its magnetic order, a distortion strains the crystal by up to 0.6% and shifts atoms by up to 0.02 Å, which is averaged out in the structure that is given."]}, "run_times": {"this_property": ["r²SCAN single point with electric field gradients, 2 runs (24 atoms, spin-polarised): 76 s (640 k-points) and 2.5 min (256 k-points) on 16 vCPUs.", "r²SCAN single point (24 atoms, 256 k-points, spin-polarised): 2.8 min on 16 vCPUs (Intel Xeon).", "Together these used 1.7 vCPU-hours."]}}